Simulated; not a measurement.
{"formula": "SrLaRu2Si2", "space_group": "P4mm", "property": "optical response and colour of a metal", "method": {"name": "r²SCAN", "program": "dft", "known_error": "In our tests on 21 metals, its reflectance near 633 nm missed the measured one by 4 percentage points in the median, but by 19 to 28 in copper, TiN and AuAl₂, and in an earlier test by 38 in VN."}, "notes": ["The spectrum is that of independent particles, without local fields or spin–orbit coupling. The free electrons' damping isn't calculated, but taken as 0.1 eV. The transitions between bands are smeared by 0.1 eV, and their lifetimes, which would smooth peaks and dips, are left out.", "A reflectance is a flat surface's at normal incidence, and the colour is that of its mirror reflection in daylight. They and ε are means over polarisations. The film is free-standing and has that mean ε, and the sunlight is AM1.5G. The sphere is far smaller than the wavelength, and a value for a range is a mean over photon energy. The dip is the lowest clear local minimum from 390 to 750 nm, and its place is only rough.", "r²SCAN misplaces the f levels of La, so the transitions from or to them are unreliable.", "The lowest plasmon is taken as the first energy at which ε₁ rises through zero with an ε₂ under 2, or under 5 if that zero is sharp. The strongest peak of energy loss can lie far higher."], "structure": {"cell": {"a": 4.264, "c": 7.435}, "sites": [["Sr", "1a", 0, 0, 0], ["La", "1b", 0.5, 0.5, 0.3805], ["Ru", "2c", 0.5, 0, 0.6746], ["Si", "1a", 0, 0, 0.5237], ["Si", "1b", 0.5, 0.5, 0.8266]], "relaxed_in": "r²SCAN", "starting_structure": "a calculated one from the Open Quantum Materials Database"}, "values": {"unscreened_plasma_energy_of_free_electrons_eV": 2.66, "least_unscreened_plasma_energy_over_polarisations_eV": 2.54, "polarisation_of_plasmon_and_onset": "along c", "lowest_plasmon_eV": 7.38, "interband_onset_eV": null, "reflectance_percent": {"450 nm": 37, "550 nm": 42, "633 nm": 43, "650 nm": 42}, "permittivity_at_633_nm": {"ε1": 5.6, "ε2": 15}, "dip_in_reflectance": {"wavelength_nm": 440, "reflectance_percent": 35}, "interband_ε2": {"0.5 eV": 22, "0.75 eV": 16, "1 eV": 21, "1.25 eV": 19, "1.5 eV": 19, "2 eV": 15, "3 eV": 11, "5 eV": 7.0}, "colour_CIELAB": {"L*": 72, "a*": -1, "b*": 6, "C*": 6}, "sunlight_absorbed_by_an_opaque_piece_percent": 54, "daylight_through_a_10_nm_film_percent": 32, "width_of_hyperbolic_range_eV": 0.0, "absorption_of_a_small_sphere_in_water_um2_per_um3": {"400 to 700 nm": 17, "700 to 1350 nm": 6.5}, "mean_interband_ε2_from_800_to_2500_nm": 18}, "ground_state": {"method": "r²SCAN", "program": "dft", "energy_above_hull_meV_per_atom": 54, "magnetic_order": "none"}, "notes_on_the_results": {"notes": ["The free electrons' plasma energy is 2.66 eV (2.5 across c and 2.9 along c). The plasmon is given for light polarised along c, where the crystal conducts best. That polarisation's ε₁ first rises through zero at 0.59 eV, but with an ε₂ of 21 that is too damped to count as a plasmon. The lowest zero that is sharp, or has little loss, is the plasmon at 7.38 eV. By axis, the lowest plasmons are: none under 8 eV (a zero at 0.64 eV is too damped) across c and 7.38 eV (a zero at 0.59 eV is too damped) along c.", "Up to 8 eV, the mean ε₂ of the transitions between bands has a local peak of 21 at 1.0 eV. For light polarised along c, the ε₂ of the transitions between bands is already over 1 at 0.3 eV, the lowest energy that is looked at, so no onset is given. A clear window, in which it stays under 1 just above the plasmon, is looked for only where the plasmon lies under 5 eV.", "At 633 nm, by axis, ε is 5.9 + 18i across c and 5.0 + 9.2i along c. Depending on the polarisation, it reflects 48% across c and 35% along c, a contrast of 13 points.", "Between 0.5 and 5 eV, a small sphere of it in water absorbs with its most prominent peak at 2.72 eV, where its cross-section for each volume is 23 μm² per μm³ and ε is 1.8 + 8.1i. By 5 eV that cross-section has risen further, to 62. The sphere's plasmon needs ε₁ near −3.5 and a small ε₂.", "From 3.91 eV to 5.10 eV, ε₁ is negative for one polarisation and positive for another, and that is the widest of several such stretches. But to count as hyperbolic it has to be larger in size than ε₂ in both, and no such range is 0.05 eV wide. Within that stretch it comes nearest at 4.36 eV, where ε is −2.3 + 7.9i across c and 3.8 + 8.5i along c."]}, "run_times": {"this_property": ["r²SCAN single point with independent-particle optics (6 atoms, 392 k-points, 196-point k-mesh for the optics, 98 bands, k·p interpolation between the k-points): 42 s on 4 vCPUs (AMD EPYC)."]}}